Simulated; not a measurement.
{"formula": "ZrFeGa", "space_group": "Imma", "property": "optical response and colour of a metal", "method": {"name": "r²SCAN", "program": "dft", "known_error": "In our tests on 21 metals, its reflectance near 633 nm missed the measured one by 4 percentage points in the median, but by 19 to 28 in copper, TiN and AuAl₂, and in an earlier test by 38 in VN."}, "notes": ["The spectrum is that of independent particles, without local fields or spin–orbit coupling. The free electrons' damping isn't calculated, but taken as 0.1 eV. The transitions between bands are smeared by 0.1 eV, and their lifetimes, which would smooth peaks and dips, are left out.", "A reflectance is a flat surface's at normal incidence, and the colour is that of its mirror reflection in daylight. They and ε are means over polarisations. The film is free-standing and has that mean ε, and the sunlight is AM1.5G. The sphere is far smaller than the wavelength, and a value for a range is a mean over photon energy.", "These are the figures of the magnetic order that is given, and can change much with that order. The plasma energy and colour can be far off if the moments are false.", "The lowest plasmon is taken as the first energy at which ε₁ rises through zero with an ε₂ under 2, or under 5 if that zero is sharp. The strongest peak of energy loss can lie far higher. Over 8 eV ε₁ often grazes zero, so the plasmon can be many eV wide, and another zero could have counted. Its energy hasn't been tested against measurement.", "The remaining notes are on the crystal's structure and ground state.", "r²SCAN puts the magnetic metals Cr, Fe and Co too low in energy beside many of their compounds, so one that has been made can seem unstable, most of all where that element is among its competing phases.", "r²SCAN can give a metal moments that are too large, or that the real one lacks, and can choose the wrong order."], "structure": {"cell": {"a": 5.079, "b": 5.23, "c": 7.173}, "sites": [["Zr", "4e", 0, 0.25, 0.6196], ["Fe", "4c", 0.25, 0.25, 0.25], ["Ga", "4a", 0, 0, 0]], "relaxed_in": "r²SCAN", "starting_structure": "a calculated one from the Alexandria database"}, "values": {"unscreened_plasma_energy_of_free_electrons_eV": 3.76, "least_unscreened_plasma_energy_over_polarisations_eV": 2.97, "polarisation_of_plasmon_and_onset": "along c", "lowest_plasmon_eV": 17.25, "interband_onset_eV": null, "reflectance_percent": {"450 nm": 48, "550 nm": 51, "633 nm": 54, "650 nm": 54}, "permittivity_at_633_nm": {"ε1": 0.17, "ε2": 21}, "interband_ε2": {"0.5 eV": 50, "0.75 eV": 45, "1 eV": 35, "1.25 eV": 28, "1.5 eV": 25, "2 eV": 20, "3 eV": 14, "5 eV": 9.0}, "colour_CIELAB": {"L*": 77, "a*": 0, "b*": 4, "C*": 4}, "sunlight_absorbed_by_an_opaque_piece_percent": 44, "daylight_through_a_10_nm_film_percent": 25, "width_of_hyperbolic_range_eV": 0.0, "absorption_of_a_small_sphere_in_water_um2_per_um3": {"400 to 700 nm": 15, "700 to 1350 nm": 5.2}, "mean_interband_ε2_from_800_to_2500_nm": 36}, "ground_state": {"method": "r²SCAN", "program": "dft", "energy_above_hull_meV_per_atom": 68, "magnetic_order": "ferrimagnetic"}, "notes_on_the_results": {"notes": ["The free electrons' plasma energy is 3.76 eV (3.0 along a, 4.0 along b and 4.2 along c). The plasmon is given for light polarised along c, where the crystal conducts best. That polarisation's ε₁ first rises through zero at 2.22 eV, but with an ε₂ of 17 that is too damped to count as a plasmon. The lowest zero that is sharp, or has little loss, is the plasmon at 17.25 eV.", "For light polarised along c, the ε₂ of the transitions between bands is already over 1 at 0.3 eV, the lowest energy that is looked at, so no onset is given. A clear window, in which it stays under 1 just above the plasmon, is looked for only where the plasmon lies under 5 eV.", "At 633 nm, by axis, ε is 2.5 + 23i along a, −0.68 + 18i along b and −1.3 + 20i along c. Depending on the polarisation, it reflects 55% along a, 53% along b and 55% along c, a contrast of 3 points by the unrounded values.", "The absorption of a small sphere of it in water has no strong, clear peak between 0.5 and 5 eV, but rises to 52 μm² per μm³ by 5 eV. The sphere's plasmon needs ε₁ near −3.5 and a small ε₂.", "From 0.48 eV to 2.22 eV, ε₁ is negative for one polarisation and positive for another, and that is the widest of several such stretches. But to count as hyperbolic it has to be larger in size than ε₂ in both, and no such range is 0.05 eV wide. Within that stretch it comes nearest at 0.68 eV, where ε is 12 + 46i along a, −8.6 + 50i along b and −18 + 56i along c."]}, "run_times": {"this_property": ["r²SCAN single point with independent-particle optics (6 atoms, 1,024 k-points, 95 bands, k·p interpolation between the k-points, spin-polarised): 61 s on 16 vCPUs (AMD EPYC)."]}}